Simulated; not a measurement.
{"formula": "HfZr3V8", "space_group": "R3m", "property": "plasma frequency and Fermi velocity", "method": {"name": "r²SCAN", "program": "The DFT code and BoltzTraP2 26.3.1", "known_error": "In our tests on 28 metals, its plasma frequencies missed the measured ones by 13% in the median and were mostly too high, most of all in the magnets Fe and FeSn, at 1.7 and 2.6 times the measured."}, "notes": ["BoltzTraP2 interpolated the bands from 6014 irreducible k-points. The sums over the Fermi surface are at 300 K, without spin–orbit coupling, averaged over magnetic domains. The plasma frequency is Drude's, unscreened. All electrons are taken to have one mean free path λ, which isn't calculated. Correlations that make electrons heavier are left out.", "These are the figures of the magnetic order that is given, and can change much with that order.", "The remaining notes are on the crystal's structure and ground state.", "r²SCAN can give a metal moments that are too large, or that the real one lacks, and can choose the wrong order.", "r²SCAN's large moments on V made several metals' volumes over 5% too large in our tests."], "caution": "The crystal's structure or ground state is in some doubt; see the notes after the results.", "values": {"plasma_frequency_eV": 2.75, "rms_fermi_velocity_1e5_m_per_s": 1.84, "resistivity_times_mean_free_path_1e-16_ohm_m2": 13.4, "lowest_plasma_frequency_eV": 2.72, "highest_plasma_frequency_eV": 2.81, "resistivity_times_mean_free_path_along_best_axis_1e-16_ohm_m2": 12.9, "resistivity_times_mean_free_path_along_worst_axis_1e-16_ohm_m2": 13.7, "spin_polarisation_of_current_percent": 11}, "structure": {"cell": {"a": 5.196, "c": 26.161}, "sites": [["Hf", "3a", 0, 0, 0], ["Zr", "3a", 0, 0, 0.1249], ["Zr", "3a", 0, 0, 0.5001], ["Zr", "3a", 0, 0, 0.6255], ["V", "3a", 0, 0, 0.3129], ["V", "3a", 0, 0, 0.8125], ["V", "9b", 0.1663, 0.8337, 0.8966], ["V", "9b", 0.167, 0.833, 0.3953]], "relaxed_in": "r²SCAN", "starting_structure": "a calculated one from the Alexandria database"}, "ground_state": {"method": "r²SCAN", "program": "dft", "energy_above_hull_meV_per_atom": 64, "magnetic_order": "ferrimagnetic", "kind_of_order_is_decided_in_this_method": false}, "notes_on_the_results": {"notes": ["The plasma frequency is 2.72 eV in the ab plane and 2.81 along c, with a root mean square of 2.75.", "The resistivity times λ is 13.7 × 10⁻¹⁶ Ω m² in the ab plane and 12.9 along c, with a harmonic mean of 13.4.", "The mean plasma frequency is 2.05 eV for the majority spin and 1.83 eV for the minority spin, which add in squares. In these sums the two spins have 0.55 and 0.89 states per eV and atom, with root-mean-square velocities of 2.23 and 1.56 × 10⁵ m/s. With one relaxation time, the current's spin polarisation is 11%, in favour of the majority spin.", "The remaining notes are on the crystal's structure and ground state.", "The magnetic order is undecided, since the lowest states are too close to rank with confidence.", "In its magnetic order, a distortion strains the crystal by up to 2.0% and shifts atoms by up to 0.02 Å, which is averaged out in the structure that is given."]}, "run_times": {"this_property": ["r²SCAN single point with band energies, 22 runs (12 atoms, 500 k-points, spin-polarised): from 67 s (bands at 115 k-points) to 2.8 min (bands at 602 k-points) on 16 vCPUs (AMD EPYC), summing to 47 min.", "BoltzTraP2, band interpolation and Boltzmann transport, 4 runs (12 atoms, 25 bands): from 7 s (115 irreducible k-points) to 25 s (2,008 irreducible k-points) on 4 vCPUs (AMD EPYC), summing to 49 s.", "BoltzTraP2, band interpolation and Boltzmann transport (12 atoms, 25 bands, 6,014 irreducible k-points): 1.7 min on 32 vCPUs (Intel Xeon).", "Together these used 14 vCPU-hours."]}}